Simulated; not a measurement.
{"property": "migration barrier, by several methods", "host": "HfZrO4", "host_structure": "ordered ferroelectric", "defect": "interstitial Li", "charge": 1, "unpaired_electrons": 0, "definition": "The highest point of the lowest path that was found on which the guest can travel without end in at least one direction, counted from the defect's lowest form (a form is a relaxed local minimum), at a fixed charge and spin. As for diffusion in equilibrium, the path needn't pass through that form, though a guest that starts there has to get out of it first. The guest may take a host atom's site while that atom stays beside it (within 3.3 Å for the lowest form, unless the path has a lower one, and about 4.7 Å on the way, or 0.3 Å more in the larger cell). It leaves out the energy to form the defect, and any trapping at others. That path is r²SCAN's, for travel along [1 0 0]. Only this charge was tried. It needn't be the stable one at a given Fermi level.", "in_every_method": "The structures are r²SCAN's, in fixed supercells on the host's r²SCAN lattice, and the other methods' values are at those. A method shares the doubts of those that it builds on. There is no zero-point, thermal or spin–orbit term, and the two functionals have no added dispersion term. The values are for supercells with no spin polarisation, and a state with opposite moments on two parts of the defect can be lower. A charged cell has a uniform background, and no correction, which would nearly cancel in a barrier.", "check_against_measurements": "The only measured barriers of interstitials in oxides were of H, Li and He in TiO₂, SnO₂ and In₂O₃. The methods agreed far better with each other than with those. The search can miss a lower form or path, which no later method would mend, and a measured barrier can include trapping or be along a harder direction.", "methods": [{"method": "r²SCAN", "program": "dft", "how": "Plane-wave PAW DFT, on the host's r²SCAN lattice, with the supercell fixed and all atoms free. Forms were relaxed from many starts and joined by climbing-image elastic bands, in r²SCAN at 420 eV, in 96 sites with one mean-value k-point. The search then went on from its low forms and hops in 240 sites with the Γ point. In all it took 109 relaxations and 67 bands in r²SCAN. r²SCAN's barrier is from single points on the deciding structures, at 520 eV with one mean-value k-point. Those runs were made earlier, and aren't among the times below.", "known_error": "It missed 5 measured barriers in oxides by 0.42 eV on average (at worst 1.16 too low).", "barrier_eV": 1.18}, {"method": "HSE06", "program": "dft", "how": "r²SCAN's value, plus the change from r²SCAN to HSE06 in self-consistent single points, in 96 sites at 520 eV with one mean-value k-point.", "known_error": "It missed 5 measured barriers in oxides by 0.44 eV on average (at worst 1.17 too low).", "barrier_eV": 1.18}, {"method": "RPA+ on r²SCAN's orbitals", "program": "dft", "how": "r²SCAN's value, plus the change from r²SCAN to exact exchange with random-phase correlation and a local short-range correction, evaluated once on r²SCAN's orbitals. That is for the whole cell of 96 sites at 500 eV, without the cores' correlation, at the one k-point (½, ½, 0).", "known_error": "It missed 5 measured barriers in oxides by 0.47 eV on average (at worst 1.16 too low). Another k-point moved its change by up to 0.24 eV in a test with a small gap, and by 0.03 or less in four others.", "barrier_eV": 1.17, "each_run_with_its_scf": ["43.8 minutes on 32 vCPUs, with 31 GiB", "41.0 minutes on 32 vCPUs, with 31 GiB"]}, {"method": "RPA+ on HSE06's orbitals", "program": "dft", "how": "HSE06's value, plus the change from HSE06 to exact exchange with random-phase correlation and a local short-range correction, evaluated once on HSE06's orbitals. That is for the whole cell of 96 sites at 500 eV, without the cores' correlation, at the one k-point (½, ½, 0).", "known_error": "It missed 5 measured barriers in oxides by 0.47 eV on average (at worst 1.16 too low). Other k-points moved its change by up to 0.05 eV in five hops in Si and Ge.", "barrier_eV": 1.19, "each_run_with_its_scf": ["54.0 minutes on 60 vCPUs, with 46 GiB", "66.7 minutes on 60 vCPUs, with 45 GiB"]}, {"method": "CCSD(T) embedded in RPA+", "program": "dft", "how": "The value in RPA+ on HSE06's orbitals, plus the change when coupled cluster with singles, doubles and perturbative triples replaces it for 50 electrons on and around 1 Li and 6 O, in the same cell and at the same k-point. It keeps about 8 to 11 virtual natural orbitals for each occupied one, with an MP2 correction for more. The rest of the crystal stays in RPA+.", "known_error": "It missed 5 measured barriers in oxides by 0.46 eV on average (at worst 1.13 too low). A larger region or more virtual orbitals moved it by up to 0.03 eV in five simple closed-shell hops.", "barrier_eV": 1.2, "each_run_with_its_scf_and_rpa": ["96.4 minutes on 60 vCPUs, with 45 GiB", "136.6 minutes on 60 vCPUs, with 45 GiB"]}], "warnings_in_those_runs": {"correlation_precision": "With these settings, the correlated method runs partly below double precision."}, "structures": {"about": "r²SCAN's places in the smaller cell, in Å, of the atoms near the change, at the minimum and then at the saddle, where like atoms are paired by nearness. The saddle needn't lie beside the minimum, so the arrows needn't show a single hop, and an atom's periodic image may be nearer to the guest than the place that is shown. A star marks CCSD(T)'s region.", "unit_cell_ang": [[5.079, 0.0, 0.0], [0.0, 5.051, 0.0], [-0.016, 0.0, 5.266]], "supercell_ang": [[0.032, 0.0, -10.531], [0.016, -10.103, -5.266], [-10.141, 0.0, -5.266]], "atoms": ["Li* 0.00 0.00 0.00 → 1.45 -0.34 1.11", "O* 1.62 -1.31 0.04 → 1.88 -1.45 -0.05", "O* 1.70 -0.66 2.76 → 1.70 -0.72 2.72", "O* 1.14 1.28 0.85 → 1.09 1.30 0.81", "O* -0.84 -0.74 -1.36 → -0.78 -0.65 -1.33", "O* -1.34 1.28 0.59 → -1.42 1.34 0.67", "O* -0.76 -1.29 1.27 → -0.68 -1.29 1.29", "Hf -0.12 0.36 2.39 → -0.31 0.46 2.33", "Zr 2.54 0.32 -0.79 → 2.53 0.35 -0.97", "Zr 2.40 -2.33 1.85 → 2.48 -2.49 1.90", "Hf -0.12 -2.49 -0.47 → -0.08 -2.36 -0.46", "O 1.16 1.65 -1.77 → 1.17 1.73 -1.86", "Hf -0.10 2.74 -0.44 → -0.12 2.68 -0.43", "O 3.72 1.35 0.60 → 3.67 1.30 0.58", "Zr -2.69 0.35 -0.79 → -2.64 0.34 -0.78", "O -1.36 1.69 -2.02 → -1.37 1.72 -2.00", "O 4.19 -1.30 1.26 → 4.28 -1.38 1.31", "Hf -0.09 0.33 -3.08 → -0.11 0.36 -3.09", "O 1.15 1.70 3.49 → 1.09 1.69 3.43", "O 1.75 -0.66 -2.57 → 1.74 -0.64 -2.63", "Zr 2.42 2.68 1.86 → 2.41 2.69 1.85"]}, "run_times": ["r²SCAN single point, in the DFT code, 2 runs (97 atoms): 14 to 15 s each on 16 vCPUs (AMD EPYC).", "HSE06 single point, in the DFT code, 2 runs (97 atoms): 63 to 69 s each on 16 vCPUs (AMD EPYC).", "RPA+ single point on r²SCAN's orbitals, in the DFT code, 2 runs (97 atoms): 2,461 to 2,628 s each on 32 vCPUs (AMD EPYC).", "RPA+ single point on HSE06's orbitals, in the DFT code, with no result, 2 runs (97 atoms): 903 to 1,147 s each on 32 vCPUs (AMD EPYC).", "RPA+ single point on HSE06's orbitals, in the DFT code, 2 runs (97 atoms): 3,238 to 4,002 s each on 60 vCPUs (Intel Xeon).", "CCSD(T) within RPA+ single point on HSE06's orbitals, in the DFT code, with no result, 2 runs (97 atoms): 1,055 to 1,116 s each on 32 vCPUs (AMD EPYC).", "CCSD(T) within RPA+ single point on HSE06's orbitals, in the DFT code, 2 runs (97 atoms): 5,785 to 8,194 s each on 60 vCPUs (Intel Xeon)."]}